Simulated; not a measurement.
{"formula": "Np2PuO6", "space_group": "Immm", "property": "effective masses", "method": {"name": "r²SCAN without spin–orbit coupling or phonons, as the bare bands' conductivity masses, averaged over each edge's carriers at 300 K", "program": "The DFT code and BoltzTraP2 26.3.1"}, "notes": ["A carrier's mass is the harmonic mean over directions.", "The distance to the next band is the least at one k-point, among the states within 0.1 eV of the edge.", "The masses are averaged over magnetic domains.", "The moments are held in their order, which a real crystal may have lost at 300 K. Another order, even of nearly the same energy, can halve or double a heavy mass.", "Values are capped at 50 mₑ. A heavier mass is only rough, and the interpolation's noise can make it far too light.", "The magnetic cell is 4 times as large as the crystal's primitive cell. That folds the bands, so the next band can be the same one, brought from another wavevector.", "In reality an actinide's 5f bands are much changed by spin–orbit coupling and by correlation, which are left out, so the figures for any edge that is made of them are only a rough guide.", "The remaining notes are on the crystal's structure and ground state.", "A partly filled 5f shell has several states in r²SCAN, and a calculation can end in one that is up to 0.1 eV per atom above the lowest, with another gap and another ranking of the magnetic orders.", "The ground state's moments on neptunium and plutonium are the spins alone, without the orbital moments that spin–orbit coupling brings. The real moments on neptunium and plutonium, and their order, may be quite different, or they may vanish.", "r²SCAN puts the filled 5f levels of neptunium and plutonium too high and the empty ones too low, so the real gap may be much wider than r²SCAN's, as it was by 1.5 to 2 eV in our tests of three dioxides.", "r²SCAN can choose the wrong magnetic order, or give one to a crystal that really has none."], "caution": "Some of these results are doubtful; see the notes after them.", "structure": {"cell": {"a": 3.846, "b": 5.419, "c": 11.459}, "sites": [["Np", "4i", 0, 0, 0.3336], ["Pu", "2a", 0, 0, 0], ["O", "4h", 0, 0.2485, 0.5], ["O", "8l", 0, 0.2493, 0.1667]], "relaxed_in": "r²SCAN", "starting_structure": "a calculated one from the Alexandria database"}, "values": {"electron_mass_mₑ": 7.9, "electron_masses_by_direction_mₑ": {"along b": 5.0, "along a": 9.9, "along c": 13}, "electron_density_of_states_mass_mₑ": 9.9, "effective_density_of_conduction_states_at_300_K_per_cm3": 7.8e+20, "distance_to_the_next_conduction_band_of_its_spin_eV": 0.0, "hole_mass_mₑ": 40, "hole_masses_by_direction_mₑ": {"along b": 29, "along c": 43, "along a": "over 50"}, "hole_density_of_states_mass_mₑ": 21, "effective_density_of_valence_states_at_300_K_per_cm3": 2.4e+21, "distance_to_the_next_valence_band_of_its_spin_eV": 0.0}, "ground_state": {"method": "r²SCAN", "program": "dft", "energy_above_hull_meV_per_atom": 0, "magnetic_order": "antiferromagnetic"}, "notes_on_the_results": {"notes": ["Holes: 29.1 mₑ along b, 42.9 along c and 57 along a, with a harmonic mean of 39.9. Their density-of-states mass, with all bands and valleys, is 21.1 mₑ. At the edge's own wavevector, the next band of its spin lies 0.04 eV lower. Among the states within 0.1 eV of the edge, that vertical distance falls to zero.", "The gap of these bands, 0.57 eV, is well under HSE06's, 2.25, so their edges may be other states than the real ones, or have other shapes.", "The remaining notes are on the crystal's structure and ground state.", "In its magnetic order, a distortion shifts atoms by up to 0.03 Å, which is averaged out in the structure that is given.", "The ground state's band edges weren't searched for again with spin–orbit coupling, so its gap with that may be too wide."], "on_the_method": {"known_error": "We have no test on magnets or on bands as narrow as its electrons' and holes', whose masses depend strongly on the functional, and whose real carriers often hop as small polarons."}}, "run_times": {"this_property": ["r²SCAN single point with band energies, 7 runs (36 atoms, 128 k-points, spin-polarised): from 5.1 min (bands at 1 k-point) to 24 min (bands at 259 k-points) on 16 vCPUs, summing to 76 min.", "BoltzTraP2, band interpolation and Boltzmann transport (36 atoms, 34 bands, 263 irreducible k-points): 8 s on 4 vCPUs (AMD EPYC).", "Together these used 20 vCPU-hours."]}}